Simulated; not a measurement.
{"material": "amorphous Ge₀.₅Ta₀.₅O₁.₃₇N₀.₅₉ on 4H-SiC", "family": "amorphous insulators on GaN and silicon carbide", "design": {"channel": "4H-SiC", "host": "Ta", "guest": "Ge", "share": 0.5, "nitrogen": 0.3}, "what": "one cell of amorphous Ge₀.₅Ta₀.₅O₁.₃₇N₀.₅₉", "formula": "Ta18Ge18N20O51", "method": "Quenched from the melt with the learned potential PET-MAD, which also gave the vibrations, and relaxed with its cell in r²SCAN (our DFT code). The gap with vibrations is from one snapshot, so its difference from the gap at rest is noisy. A gap is at Γ. It passes over one filled level for every 20 anions, and up to as many empty ones that are spread over fewer than ten atoms. The optical permittivity is from r²SCAN in VASP.", "check_against_measurements": {"summary": "Barriers for holes were compared with 18 photoemission values from three groups, mostly of simple oxides on GaN. A change of insulator within one group's values was 0.63 eV off, against 1.03 eV for predicting no change, but among the metal oxides alone it was hardly better than predicting no change. Barriers for electrons failed the same check (1.6 eV off, no better than no change), and oxynitrides, the interface's own dipole and the other properties are unchecked.", "properties": {"barrier for holes": {"bar": "missed, with an error in a change of 0.63 eV, where 0.5 was allowed and predicting no change gives 1.03", "least_change_taken_as_resolved": "0.65 eV"}}, "failed": {"barrier for electrons": "an error in a change of 1.63 eV, against a bar of 0.50 and 1.60 for predicting no change"}}, "known_limit": "Against 12 measured cases on GaN and SiC, ten of this method's conduction edges were within about 0.8 eV, as often high as low. MgO's was about 3 eV too low, and that of an oxide of Al and Ti 1.5 eV too high. So a change in the barrier for electrons between insulators was no better than predicting none.", "caveats": ["By our own rule, a cell is partly crystallised if its cations' strongest Bragg peak is over half a perfect crystal's. Glassy ones have 0.15 to 0.4 of it, and some lie between.", "The hybrid's gaps of these glasses can miss those of real films by about 2 eV either way. Silica's is 9.9 eV against a measured 8.9 (Afanas'ev and Stesmans, 2000), and MgO's barriers on GaN are 2.3 eV for holes and 0.1 for electrons, against a measured 1.2 and 2.8 (Supardan and colleagues, 2019)."], "quench_ps": 13.8, "partly_crystallised": false, "density_g_cm3": 5.635, "optical_permittivity_zz": 3.849, "gap_ev": {"r2scan": 3.075, "hse06": 3.931, "dielectric_dependent_pbe0": 4.765, "dielectric_dependent_pbe0_with_vibrations": 4.595}, "cations": {"Ge": {"anions_around": 4.056, "median_bond_angstrom": 1.788}, "Ta": {"anions_around": 5.444, "median_bond_angstrom": 1.975}}, "largest_force_left_ev_angstrom": 0.052, "structure_from_learned_potential": {"lattice_angstrom": [[11.859, 0.0, 0.0], [0.0, 11.859, 0.0], [0.0, 0.0, 11.859]], "sites_fractional": [["Ta", 0.4178, 0.16, 0.7877], ["Ge", 0.4843, 0.4583, 0.1489], ["Ta", 0.8414, 0.5556, 0.9524], ["O", 0.2035, 0.9084, 0.3432], ["Ge", 0.2293, 0.4657, 0.1428], ["O", 0.2453, 0.9213, 0.9733], ["Ge", 0.244, 0.6119, 0.8999], ["O", 0.9752, 0.7949, 0.3779], ["O", 0.4713, 0.2431, 0.1214], ["N", 0.2037, 0.0654, 0.5345], ["O", 0.1243, 0.5247, 0.2301], ["Ta", 0.9588, 0.1955, 0.2719], ["O", 0.9313, 0.2644, 0.536], ["O", 0.034, 0.3297, 0.2981], ["O", 0.5213, 0.9298, 0.2981], ["N", 0.9184, 0.292, 0.1118], ["O", 0.4804, 0.2271, 0.3556], ["N", 0.0203, 0.3087, 0.8686], ["Ge", 0.0927, 0.0736, 0.8106], ["Ta", 0.7609, 0.3594, 0.1669], ["Ge", 0.6179, 0.7146, 0.6452], ["Ge", 0.2862, 0.8007, 0.4038], ["O", 0.6103, 0.4181, 0.2087], ["O", 0.6901, 0.2726, 0.5047], ["Ta", 0.2377, 0.2209, 0.5185], ["N", 0.8037, 0.2784, 0.7437], ["O", 0.3851, 0.2058, 0.5637], ["Ge", 0.6065, 0.4646, 0.9225], ["Ta", 0.9542, 0.2834, 0.7037], ["O", 0.8152, 0.821, 0.211], ["N", 0.0087, 0.4547, 0.6711], ["Ta", 0.6226, 0.9133, 0.4254], ["N", 0.5876, 0.4123, 0.7803], ["N", 0.041, 0.0947, 0.952], ["O", 0.191, 0.6964, 0.4536], ["O", 0.0081, 0.1304, 0.7073], ["Ta", 0.9555, 0.0101, 0.0731], ["O", 0.0163, 0.9008, 0.1592], ["Ta", 0.8823, 0.5564, 0.6313], ["Ta", 0.5468, 0.2145, 0.5064], ["O", 0.6075, 0.6134, 0.9143], ["O", 0.1611, 0.3031, 0.6358], ["O", 0.0705, 0.9261, 0.8067], ["N", 0.2615, 0.5881, 0.0528], ["Ta", 0.4518, 0.4493, 0.6753], ["Ta", 0.5622, 0.1576, 0.0339], ["O", 0.5781, 0.1949, 0.872], ["N", 0.2408, 0.2469, 0.3622], ["N", 0.7364, 0.4374, 0.9967], ["O", 0.4817, 0.6196, 0.1519], ["Ta", 0.3637, 0.9975, 0.0555], ["O", 0.4316, 0.023, 0.6918], ["O", 0.8608, 0.0555, 0.1981], ["O", 0.6192, 0.801, 0.1033], ["N", 0.848, 0.4909, 0.2037], ["O", 0.241, 0.0882, 0.7642], ["O", 0.35, 0.8725, 0.5195], ["N", 0.8109, 0.2756, 0.3131], ["O", 0.5635, 0.197, 0.6746], ["O", 0.5277, 0.0094, 0.0818], ["Ge", 0.3794, 0.685, 0.0592], ["O", 0.2729, 0.8461, 0.7398], ["O", 0.1382, 0.7149, 0.8823], ["Ge", 0.0859, 0.4309, 0.9273], ["Ta", 0.3587, 0.2376, 0.2557], ["Ge", 0.184, 0.851, 0.8587], ["N", 0.3536, 0.4063, 0.2113], ["O", 0.7747, 0.9405, 0.4019], ["O", 0.5797, 0.0585, 0.482], ["O", 0.5938, 0.792, 0.7738], ["O", 0.3844, 0.3119, 0.7676], ["O", 0.3179, 0.0932, 0.1727], ["Ge", 0.0601, 0.7536, 0.4909], ["Ta", 0.9046, 0.9158, 0.3025], ["Ge", 0.5095, 0.6808, 0.8256], ["O", 0.5052, 0.3881, 0.5483], ["O", 0.0555, 0.1373, 0.1506], ["N", 0.988, 0.5196, 0.0082], ["O", 0.6958, 0.2124, 0.0874], ["O", 0.4831, 0.4375, 0.0017], ["N", 0.9988, 0.0497, 0.3657], ["N", 0.1424, 0.362, 0.0586], ["O", 0.8473, 0.5606, 0.7947], ["O", 0.9832, 0.6658, 0.5775], ["N", 0.3947, 0.1063, 0.9394], ["Ge", 0.1624, 0.4469, 0.6854], ["Ge", 0.7624, 0.8171, 0.0748], ["Ge", 0.1157, 0.9886, 0.4375], ["Ta", 0.2984, 0.9641, 0.6384], ["N", 0.3797, 0.693, 0.903], ["O", 0.8258, 0.9342, 0.0067], ["O", 0.5928, 0.8264, 0.5516], ["O", 0.3894, 0.7387, 0.3237], ["N", 0.5014, 0.6131, 0.6837], ["O", 0.8245, 0.4656, 0.5124], ["Ge", 0.8222, 0.3245, 0.4582], ["Ge", 0.6585, 0.278, 0.7626], ["N", 0.1937, 0.4865, 0.833], ["O", 0.0908, 0.8857, 0.5499], ["Ge", 0.0323, 0.2381, 0.0149], ["O", 0.3937, 0.8255, 0.1116], ["Ta", 0.526, 0.7808, 0.2365], ["Ta", 0.9948, 0.442, 0.1724], ["O", 0.6316, 0.7562, 0.3451], ["O", 0.2953, 0.4872, 0.6314], ["O", 0.8127, 0.7025, 0.001], ["O", 0.7483, 0.6581, 0.6179]]}, "structure_after_r2scan": {"lattice_angstrom": [[12.015, -0.008, -0.083], [-0.008, 11.727, -0.155], [-0.083, -0.155, 11.842]], "sites_fractional": [["Ta", 0.4493, 0.1673, 0.7891], ["Ge", 0.4896, 0.4551, 0.1462], ["Ta", 0.8483, 0.5543, 0.9567], ["O", 0.202, 0.9041, 0.3405], ["Ge", 0.2341, 0.4626, 0.1414], ["O", 0.2449, 0.9247, 0.9657], ["Ge", 0.2473, 0.6076, 0.9015], ["O", 0.9738, 0.8038, 0.39], ["O", 0.481, 0.2455, 0.1181], ["N", 0.2136, 0.0751, 0.5238], ["O", 0.1315, 0.525, 0.2285], ["Ta", 0.9608, 0.1989, 0.2688], ["O", 0.9336, 0.2655, 0.5299], ["O", 0.0391, 0.3315, 0.294], ["O", 0.5237, 0.931, 0.305], ["N", 0.9173, 0.2945, 0.1076], ["O", 0.4893, 0.2284, 0.3485], ["N", 0.0276, 0.2986, 0.8634], ["Ge", 0.0472, 0.0466, 0.8052], ["Ta", 0.7678, 0.3638, 0.1649], ["Ge", 0.621, 0.7187, 0.6519], ["Ge", 0.2824, 0.7989, 0.4086], ["O", 0.618, 0.4234, 0.2044], ["O", 0.6941, 0.2778, 0.4976], ["Ta", 0.2486, 0.2299, 0.5111], ["N", 0.8098, 0.298, 0.7343], ["O", 0.3951, 0.2192, 0.5542], ["Ge", 0.6113, 0.4707, 0.9235], ["Ta", 0.9566, 0.2814, 0.6975], ["O", 0.8041, 0.8231, 0.2215], ["N", 0.013, 0.4568, 0.6705], ["Ta", 0.6284, 0.9135, 0.4309], ["N", 0.591, 0.4175, 0.7796], ["N", 0.0003, 0.0849, 0.9443], ["O", 0.1841, 0.6967, 0.4556], ["O", 0.9761, 0.1178, 0.7007], ["Ta", 0.9353, 0.003, 0.0735], ["O", 0.9996, 0.8946, 0.1592], ["Ta", 0.8874, 0.5624, 0.6374], ["Ta", 0.5519, 0.2187, 0.4997], ["O", 0.6084, 0.6209, 0.9185], ["O", 0.1589, 0.2983, 0.6307], ["O", 0.0394, 0.8962, 0.8217], ["N", 0.2683, 0.5833, 0.0527], ["Ta", 0.4563, 0.4519, 0.6731], ["Ta", 0.5704, 0.1544, 0.0334], ["O", 0.5989, 0.1974, 0.8723], ["N", 0.2496, 0.2507, 0.3536], ["N", 0.741, 0.4363, 0.9928], ["O", 0.481, 0.6169, 0.1561], ["Ta", 0.3682, 0.9951, 0.0468], ["O", 0.4044, 0.0395, 0.6949], ["O", 0.8558, 0.0578, 0.2036], ["O", 0.6109, 0.7929, 0.1093], ["N", 0.8574, 0.4969, 0.2012], ["O", 0.1868, 0.0509, 0.7586], ["O", 0.3389, 0.8696, 0.5288], ["N", 0.817, 0.2826, 0.3094], ["O", 0.578, 0.198, 0.6715], ["O", 0.5302, 0.0081, 0.0814], ["Ge", 0.3827, 0.6828, 0.061], ["O", 0.2551, 0.8336, 0.7362], ["O", 0.14, 0.7078, 0.8918], ["Ge", 0.0932, 0.4224, 0.9258], ["Ta", 0.3659, 0.2376, 0.2494], ["Ge", 0.1726, 0.8463, 0.8572], ["N", 0.36, 0.4048, 0.2068], ["O", 0.7771, 0.9475, 0.4087], ["O", 0.5812, 0.0613, 0.4848], ["O", 0.5913, 0.7982, 0.7807], ["O", 0.3925, 0.3104, 0.7668], ["O", 0.3216, 0.0947, 0.1622], ["Ge", 0.0609, 0.7612, 0.501], ["Ta", 0.9027, 0.9183, 0.3071], ["Ge", 0.509, 0.6848, 0.829], ["O", 0.5161, 0.3958, 0.5472], ["O", 0.0461, 0.1336, 0.1409], ["N", 0.9947, 0.5139, 0.0048], ["O", 0.7014, 0.2096, 0.0916], ["O", 0.4891, 0.4386, 0.9981], ["N", 0.0032, 0.0539, 0.3619], ["N", 0.1447, 0.3566, 0.0584], ["O", 0.8538, 0.5634, 0.8001], ["O", 0.9839, 0.679, 0.5905], ["N", 0.4077, 0.1038, 0.9313], ["Ge", 0.1652, 0.4434, 0.6837], ["Ge", 0.751, 0.811, 0.0846], ["Ge", 0.1219, 0.9953, 0.4309], ["Ta", 0.2738, 0.9652, 0.6456], ["N", 0.3809, 0.6909, 0.905], ["O", 0.8022, 0.93, 0.0131], ["O", 0.6017, 0.8324, 0.5601], ["O", 0.3852, 0.7382, 0.3268], ["N", 0.5038, 0.6159, 0.685], ["O", 0.8299, 0.4731, 0.5135], ["Ge", 0.8249, 0.3307, 0.4564], ["Ge", 0.6686, 0.2875, 0.7592], ["N", 0.1992, 0.4786, 0.8325], ["O", 0.101, 0.8987, 0.5537], ["Ge", 0.0224, 0.2291, 0.008], ["O", 0.3938, 0.8268, 0.113], ["Ta", 0.5209, 0.7795, 0.2446], ["Ta", 0.001, 0.4454, 0.1682], ["O", 0.6277, 0.7541, 0.3522], ["O", 0.2985, 0.4774, 0.6282], ["O", 0.8167, 0.6989, 0.0162], ["O", 0.75, 0.6597, 0.6287]]}, "run_times": ["r²SCAN and HSE06 on the channel's crystal in our DFT code (8 atoms): 8 s on 16 vCPUs (Intel Xeon).", "melt, quench and vibrations of the glass with PET-MAD, 6 runs (107 atoms): 2,219 to 2,381 s each on 4 vCPUs (AMD EPYC).", "r²SCAN relaxation of the glass in our DFT code, 6 runs (107 atoms): 186 to 744 s each on 16 vCPUs (AMD EPYC, Intel Xeon).", "levels of the glass in our DFT code, once with HSE06 and twice with dielectric-dependent PBE0, 6 runs (107 atoms): 331 to 685 s each on 16 vCPUs (AMD EPYC, Intel Xeon).", "melt and quench of the insulator on the channel with PET-MAD, 10 runs (279 atoms): 1,032 to 4,275 s each on 16 vCPUs (AMD EPYC, Intel Xeon).", "r²SCAN relaxation of the stack in our DFT code, 10 runs (375 atoms): 176 to 463 s each on 16 vCPUs (AMD EPYC, Intel Xeon)."]}